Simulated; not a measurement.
{"formula": "MnPd6Ga2", "space_group": "C2/m", "property": "orbital make-up of the electronic states", "method": {"name": "r²SCAN, with Löwdin's projections of the states", "program": "our DFT code", "known_error": "In our tests on 61 crystals, our DFT code and VASP agreed within 0.05 eV on a centre and 1 point on a share nine times in ten, but another choice of orbitals often changes a share by 10 to 60% of itself, and typically moves a centre by 0.1 eV, or by 0.3 for an early metal's d and 0.7 for a metal's p."}, "notes": ["Our DFT code projects the states on free atoms' orbitals, made orthogonal by Löwdin's method, and our own script averages over energy, so counts and shares are approximate.", "A shell's centre is the mean energy of the middle 80% of its filled states, over all its element's atoms, and its marks are the means around their 10% and 90% points. Its count includes its share of the bonds, so a formally empty shell has one too.", "Energies are from the Fermi level, and states are counted down to −12 eV, or −17 for Ga 4s and Ga 4p. A shell may have gaps between its marks, so its centre is a mean and needn't be a level. Weight in a distant band can pull a mark far out, and the centre too.", "Densities of states are of both spins, and are converged to about 5%, except beside narrow peaks and in dips. Those at the Fermi level are averaged over about 0.1 eV, so beside a steep edge they take in its tail.", "The rest of the states lies in shells that aren't named, such as most elements' outer s, or in no orbital, as between the atoms. Most metals' empty p shells aren't projected on, so their neighbours' counts and shares take in part of that weight.", "The remaining notes are on the crystal's structure and ground state.", "r²SCAN can give a metal moments that are too large, or that the real one lacks, and can choose the wrong order."], "structure": {"cell": {"a": 8.28, "b": 4.053, "c": 8.048, "beta": 101.91}, "sites": [["Mn", "2a", 0, 0, 0], ["Pd", "4i", 0.006, 0, 0.3191], ["Pd", "4i", 0.3374, 0, 0.4452], ["Pd", "4i", 0.3386, 0, 0.0989], ["Ga", "4i", 0.3168, 0, 0.7612]], "relaxed_in": "r²SCAN", "starting_structure": "a calculated one from the Alexandria database"}, "values": {"filled_shells": {"Mn 3d": {"electrons_per_atom": 5.4, "centre_eV": -3.32, "lower_mark_eV": -5.0, "upper_mark_eV": -1.5}, "Pd 4d": {"electrons_per_atom": 9.3, "centre_eV": -3.06, "lower_mark_eV": -5.0, "upper_mark_eV": -1.2}, "Ga 4s": {"electrons_per_atom": 1.2, "centre_eV": -7.12, "lower_mark_eV": -8.6, "upper_mark_eV": -1.9}, "Ga 4p": {"electrons_per_atom": 2.2, "centre_eV": -3.8, "lower_mark_eV": -5.8, "upper_mark_eV": -0.7}}, "states_at_the_fermi_level_per_eV_per_atom": 0.45, "mean_states_per_eV_per_atom_in_ranges_from_the_fermi_level": {"−1.5 to 0 eV": 0.78, "−0.3 to 0 eV": 0.43, "0 to 0.3 eV": 0.4, "0 to 1.5 eV": 0.36}, "shares_at_the_fermi_level_percent": {"Pd 4d": 53, "Ga 4p": 23, "Mn 3d": 5, "Ga 4s": 4, "the rest": 15}, "states_at_the_fermi_level_per_eV_per_atom_of_its_element": {"Mn 3d": 0.19, "Pd 4d": 0.36, "Ga 4s": 0.091, "Ga 4p": 0.46}}, "ground_state": {"method": "r²SCAN", "program": "our DFT code", "energy_above_hull_meV_per_atom": 71, "magnetic_order": "antiferromagnetic"}, "notes_on_the_results": {"notes": ["Within 1.5 eV of the Fermi level the density of states, per eV and atom and averaged over about 0.1 eV, is highest (1.58) at the lower end of that range. Within 1.5 eV of the Fermi level it is lowest (0.30) at +0.70 eV."]}, "run_times": {"this_property": ["Our DFT code, r²SCAN single point with density of states (18 atoms, 225 k-points, 1,152-point k-mesh for the density of states, spin-polarised): 2.0 min on 16 vCPUs (AMD EPYC)."]}}